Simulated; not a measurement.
{"material": "P-3m1 TiTe₂(0001) on R32 Ni₃Se₂(01-12)", "family": "joints between two conductors", "design": {"substrate": "Ni3Se2", "film": "TiTe2", "fit": 1}, "method": "One abrupt interface between two stoichiometric slabs in vacuum, at 0 K, with the film strained to the substrate. Indices are on the axes of each space group's standard setting. Each crystal was relaxed beforehand in r²SCAN+rVV10 in VASP. The learned potential PET-MAD ranked its faces and endings, and with D3 chose the arrangement, and but for magnetic metals and some other magnets set the film's thinning and inner displacements and each slab's far face, which DFT holds as they are. r²SCAN+rVV10 in our DFT code (PAW, 480 eV, dipole correction) relaxed up to 6 Å on each side of the interface, and the same atoms of each slab alone, for up to three pairs of endings. The values are those of the pair with the highest work of separation less the cost of its two cuts, which is the potential's less what the bare slabs gain in DFT.", "check_against_measurements": {"summary": "The works were compared with published values for 30 pairs. The 6 pairs of solid elements, whose values rest on estimated surface energies, were 0.27 J/m² off (root mean square), but the 24 of a metal on a carbide, nitride or boride, mostly measured as liquid drops and then raised by 28% (the median by which the solid metals' calculated surface energies exceed their liquids' measured surface tensions), were 1.3 J/m² too high on average, and their differences hardly beat predicting none (1.15 against 1.26 J/m²). The work functions of 41 faces, nearly all of elements, were 0.31 eV off, and 0.11 eV too low on average. Works between other compounds, and the distance, are unchecked. About a fifth of the library was added after this comparison: most of its magnets, ordered alloys and semimetals, every crystal of over 24 atoms, and those with Pr, Nd or a noble gas.", "properties": {"work of separation": {"bar": "missed, with an error in a change of 1.18 J/m², against a bar of 0.45 and 1.44 for predicting no change", "least_change_taken_as_resolved": "1.45 J/m²"}, "contact potential": {"bar": "missed, with an error in a change of 0.41 eV, against a bar of 0.30 and 0.82 for predicting no change", "least_change_taken_as_resolved": "0.45 eV"}}}, "warnings": ["Nothing tests how far the two crystals would react in time, or whether this interface could be grown. Other faces, endings or oxygen contents can give very different values."], "substrate": {"formula": "Ni3Se2", "space_group": "R32", "lattice_lengths_A": [5.96, 5.96, 7.173], "face": "(01-12)", "cells_in_the_ending": 1, "outer_planes_before_relaxing": "Se, Ni at 0.8 Å, Ni at 1.5 Å, Ni at 2.3 Å (the cut goes through a plane of Se₂, and leaves it partly filled, with Se)", "on_the_relaxed_bare_face": "each element's outermost atom lies at a depth of 0.0 Å for Se and 0.8 Å for Ni", "bare_work_function_eV": 4.9}, "film": {"formula": "TiTe2", "space_group": "P-3m1", "lattice_lengths_A": [3.782, 3.782, 6.66], "face": "(0001)", "cells_in_the_ending": 1, "outer_planes_before_relaxing": "Te, Ti at 1.7 Å", "on_the_relaxed_bare_face": "each element's outermost atom lies at a depth of 0.0 Å for Te and 1.7 Å for Ti", "note": "The lattice lengths are the unstrained crystal's, and the bare levels the strained film's.", "bare_work_function_eV": 5.02}, "fit": "10 cells of TiTe₂(0001) on 5 of Ni₃Se₂(01-12), with [14-50] along [21-3-2], in 124.9 Å² and 160 atoms; the film is strained by +4.9% and −3.9% in the plane and +0.1% along its normal", "values": {"work_of_separation_J_per_m2": 0.24, "shortest_distance_across_A": 3.29, "contact_potential_eV": 0.12}, "standard_errors": {}, "definitions": {"work_of_separation_J_per_m2": "The energy to part the interface into two relaxed slabs, with the film still strained.", "shortest_distance_across_A": "The shortest distance between an atom of the substrate and one of the film.", "contact_potential_eV": "The film's work function less the substrate's, on the bare faces that join."}, "search": ["the learned potential PET-MAD, with D3's dispersion, relaxed 32 placings, and has a work of separation of 0.27 J/m² for this one", "Ni₃Se₂ ends, before relaxing and in one cell of its face, in Se, Ni at 0.8 Å, Ni at 1.5 Å, Ni at 2.3 Å (the cut goes through a plane of Se₂, and leaves it partly filled, with Se)", "TiTe₂ ends, before relaxing and in one cell of its face, in Te, Ti at 1.7 Å"], "other_endings": [], "bonding": "shortest distance across 3.29 Å (Te–Se, the film's atom first); contacts within 1.17 times their covalent radii and 0.7 Å of both atoms' shortest: none", "structure": {"cell_A": [[-8.38, 5.96, 0.0], [-4.19, -11.919, 0.0], [0.0, 0.0, 38.4]], "symbols": "Se Ni Ni Ni Se Se Ni Ni Ni Se Se Ni Ni Ni Se Se Ni Ni Ni Se Se Ni Ni Ni Se Se Ni Ni Ni Se Se Ni Ni Ni Se Se Ni Ni Ni Se Se Ni Ni Ni Se Se Ni Ni Ni Se Se Ni Ni Ni Se Se Ni Ni Ni Se Se Ni Ni Ni Se Se Ni Ni Ni Se Se Ni Ni Ni Se Se Ni Ni Ni Se Se Ni Ni Ni Se Se Ni Ni Ni Se Se Ni Ni Ni Se Se Ni Ni Ni Se Te Ti Te Te Ti Te Te Ti Te Te Ti Te Te Ti Te Te Ti Te Te Ti Te Te Ti Te Te Ti Te Te Ti Te Te Ti Te Te Ti Te Te Ti Te Te Ti Te Te Ti Te Te Ti Te Te Ti Te Te Ti Te Te Ti Te Te Ti Te", "substrate_atoms": 100, "positions_from_the_learned_potential_A": [[-7.61, -3.04, 6.79], [-5.52, -2.57, 7.61], [-4.2, -4.43, 8.46], [-7.53, -2.18, 9.01], [-7.37, -5.97, 9.7], [-5.43, -2.96, 9.85], [-5.31, -5.21, 10.52], [-4.29, -1.47, 11.24], [-7.42, -5.22, 11.97], [-7.37, -2.98, 12.67], [-5.35, -5.96, 12.77], [-5.29, -2.24, 13.47], [-4.24, -4.44, 14.2], [-7.39, -2.24, 14.91], [-7.29, -5.94, 15.59], [-5.34, -2.98, 15.75], [-5.21, -5.16, 16.42], [-8.49, -1.46, 16.98], [-7.23, -5.51, 17.83], [-5.13, -6.01, 18.63], [-7.61, 2.92, 6.79], [-5.52, 3.39, 7.61], [-4.2, 1.53, 8.46], [-7.53, 3.78, 9.01], [-7.37, -0.01, 9.7], [-5.43, 2.99, 9.85], [-5.31, 0.75, 10.52], [-8.48, -7.43, 11.24], [-7.42, 0.74, 11.97], [-7.37, 2.98, 12.67], [-5.35, -0.0, 12.77], [-5.29, 3.72, 13.47], [-4.24, 1.51, 14.19], [-7.4, 3.73, 14.92], [-7.3, 0.01, 15.57], [-5.34, 2.98, 15.73], [-5.21, 0.8, 16.39], [-8.5, 4.51, 16.99], [-7.24, 0.47, 17.81], [-5.16, -0.01, 18.6], [-3.42, -3.04, 6.79], [-1.33, -2.57, 7.61], [-8.38, 1.53, 8.46], [-3.34, -2.18, 9.01], [-3.18, -5.97, 9.7], [-1.24, -2.96, 9.85], [-9.5, 0.75, 10.52], [-8.48, 4.49, 11.24], [-3.23, -5.22, 11.97], [-3.18, -2.98, 12.67], [-9.54, -0.0, 12.77], [-1.1, -2.24, 13.47], [-8.43, 1.52, 14.2], [-3.2, -2.23, 14.92], [-3.11, -5.95, 15.58], [-1.15, -2.99, 15.75], [-9.4, 0.79, 16.41], [-4.31, -1.43, 16.99], [-3.04, -5.49, 17.82], [-9.34, -0.09, 18.6], [-7.61, -9.0, 6.79], [-5.52, -8.53, 7.61], [-4.2, -10.39, 8.46], [-7.53, -8.14, 9.01], [-3.18, -0.01, 9.7], [-5.43, -8.92, 9.85], [-1.12, 0.75, 10.52], [-4.29, -7.43, 11.24], [-3.23, 0.74, 11.97], [-7.37, -8.94, 12.67], [-1.16, 0.0, 12.77], [-5.29, -8.2, 13.47], [-4.24, -10.41, 14.21], [-7.39, -8.19, 14.91], [-3.1, 0.02, 15.59], [-5.34, -8.94, 15.75], [-5.2, -11.11, 16.43], [-8.48, -7.43, 16.97], [-3.05, 0.5, 17.83], [-0.97, -0.08, 18.62], [-3.42, -9.0, 6.79], [-9.71, -2.57, 7.61], [-8.38, -4.43, 8.46], [-3.34, -8.14, 9.01], [-11.56, -5.97, 9.7], [-9.62, -2.96, 9.85], [-9.5, -5.21, 10.52], [-8.48, -1.47, 11.24], [-11.61, -5.22, 11.97], [-3.18, -8.94, 12.67], [-9.54, -5.96, 12.77], [-9.48, -2.25, 13.48], [-8.43, -4.45, 14.21], [-3.2, -8.19, 14.92], [-11.48, -5.94, 15.61], [-9.53, -3.0, 15.75], [-9.4, -5.17, 16.44], [-4.31, -7.4, 16.99], [-11.41, -5.52, 17.88], [-9.32, -6.1, 18.63], [-10.68, -3.41, 31.61], [-9.11, -4.95, 29.91], [-8.39, -2.94, 28.21], [-10.58, -3.26, 25.05], [-9.03, -4.81, 23.33], [-8.27, -2.78, 21.63], [-6.07, -8.18, 31.61], [-4.5, -9.72, 29.91], [-3.78, -7.71, 28.21], [-5.96, -8.02, 25.06], [-4.41, -9.57, 23.33], [-3.66, -7.54, 21.65], [-3.13, -5.79, 31.61], [-9.95, -1.37, 29.91], [-9.23, 0.64, 28.21], [-3.03, -5.65, 25.09], [-9.82, -1.25, 23.37], [-9.11, 0.82, 21.78], [-8.58, 2.55, 31.61], [-7.01, 1.01, 29.91], [-6.29, 3.02, 28.21], [-8.47, 2.75, 25.1], [-6.9, 1.19, 23.43], [-6.2, 3.17, 21.64], [-9.84, -6.98, 31.61], [-8.27, -8.53, 29.91], [-7.55, -6.52, 28.21], [-9.72, -6.81, 25.05], [-8.17, -8.38, 23.34], [-7.42, -6.36, 21.67], [-6.91, -4.6, 31.61], [-5.34, -6.14, 29.91], [-4.62, -4.13, 28.21], [-6.82, -4.46, 25.07], [-5.21, -6.01, 23.37], [-4.5, -3.96, 21.68], [-3.97, -2.22, 31.61], [-2.41, -3.76, 29.91], [-1.68, -1.75, 28.21], [-3.88, -2.04, 25.11], [-2.35, -3.61, 23.43], [-1.6, -1.61, 21.71], [-1.04, 0.17, 31.61], [-7.85, 4.59, 29.91], [-11.32, -5.32, 28.21], [-0.9, 0.35, 25.07], [-7.75, 4.73, 23.35], [-11.23, -5.16, 21.63], [-7.74, -1.02, 31.61], [-6.18, -2.57, 29.91], [-5.45, -0.56, 28.21], [-7.64, -0.87, 25.09], [-6.11, -2.46, 23.4], [-5.34, -0.4, 21.8], [-4.81, 1.36, 31.61], [-3.24, -0.18, 29.91], [-6.71, -10.09, 28.21], [-4.68, 1.55, 25.1], [-3.1, -0.02, 23.41], [-6.62, -9.95, 21.63]], "relaxed_positions_A": [[-7.61, -3.04, 6.79], [-5.52, -2.57, 7.61], [-4.2, -4.43, 8.46], [-7.53, -2.18, 9.01], [-7.37, -5.97, 9.7], [-5.43, -2.96, 9.85], [-5.31, -5.21, 10.52], [-4.29, -1.47, 11.24], [-7.42, -5.22, 11.97], [-7.37, -2.98, 12.67], [-5.35, -5.96, 12.77], [-5.29, -2.25, 13.47], [-4.24, -4.44, 14.2], [-7.39, -2.24, 14.9], [-7.29, -5.93, 15.57], [-5.35, -2.99, 15.75], [-5.2, -5.19, 16.41], [-8.46, -1.48, 16.96], [-7.24, -5.5, 17.83], [-5.15, -6.06, 18.6], [-7.61, 2.92, 6.79], [-5.52, 3.39, 7.61], [-4.2, 1.53, 8.46], [-7.53, 3.78, 9.01], [-7.37, -0.01, 9.7], [-5.43, 2.99, 9.85], [-5.31, 0.75, 10.52], [-8.48, -7.43, 11.24], [-7.42, 0.74, 11.97], [-7.37, 2.98, 12.67], [-5.35, 0.0, 12.77], [-5.29, 3.72, 13.47], [-4.24, 1.53, 14.19], [-7.4, 3.73, 14.91], [-7.29, 0.02, 15.55], [-5.35, 2.97, 15.74], [-5.21, 0.76, 16.38], [-8.48, 4.5, 16.98], [-7.26, 0.45, 17.81], [-5.16, -0.07, 18.57], [-3.42, -3.04, 6.79], [-1.33, -2.57, 7.61], [-8.38, 1.53, 8.46], [-3.34, -2.18, 9.01], [-3.18, -5.97, 9.7], [-1.24, -2.96, 9.85], [-9.5, 0.75, 10.52], [-8.48, 4.49, 11.24], [-3.23, -5.22, 11.97], [-3.18, -2.98, 12.67], [-9.54, 0.0, 12.77], [-1.1, -2.24, 13.47], [-8.44, 1.52, 14.2], [-3.21, -2.23, 14.91], [-3.1, -5.94, 15.56], [-1.16, -3.0, 15.75], [-9.4, 0.75, 16.4], [-4.29, -1.46, 16.97], [-3.06, -5.51, 17.83], [-9.35, -0.15, 18.57], [-7.61, -9.0, 6.79], [-5.52, -8.53, 7.61], [-4.2, -10.39, 8.46], [-7.53, -8.14, 9.01], [-3.18, -0.01, 9.7], [-5.43, -8.92, 9.85], [-1.12, 0.75, 10.52], [-4.29, -7.43, 11.24], [-3.23, 0.74, 11.97], [-7.37, -8.94, 12.67], [-1.16, 0.0, 12.77], [-5.29, -8.2, 13.47], [-4.24, -10.4, 14.2], [-7.4, -8.19, 14.91], [-3.1, 0.03, 15.56], [-5.35, -8.95, 15.74], [-5.21, -11.15, 16.41], [-8.47, -7.43, 16.97], [-3.06, 0.48, 17.82], [-0.98, -0.1, 18.59], [-3.42, -9.0, 6.79], [-9.71, -2.57, 7.61], [-8.38, -4.43, 8.46], [-3.34, -8.14, 9.01], [-11.56, -5.97, 9.7], [-9.62, -2.96, 9.85], [-9.5, -5.21, 10.52], [-8.48, -1.47, 11.24], [-11.61, -5.22, 11.97], [-3.18, -8.94, 12.67], [-9.54, -5.96, 12.77], [-9.48, -2.25, 13.47], [-8.43, -4.44, 14.2], [-3.21, -8.19, 14.91], [-11.48, -5.93, 15.57], [-9.54, -3.0, 15.74], [-9.4, -5.2, 16.42], [-4.29, -7.43, 16.98], [-11.44, -5.51, 17.84], [-9.34, -6.08, 18.6], [-10.71, -3.43, 31.79], [-9.14, -4.98, 30.09], [-8.42, -2.97, 28.39], [-10.57, -3.27, 25.11], [-9.0, -4.8, 23.41], [-8.27, -2.77, 21.71], [-6.1, -8.2, 31.79], [-4.53, -9.74, 30.09], [-3.81, -7.73, 28.39], [-5.96, -8.03, 25.11], [-4.4, -9.57, 23.41], [-3.65, -7.54, 21.72], [-3.16, -5.82, 31.79], [-9.98, -1.4, 30.09], [-9.25, 0.61, 28.39], [-3.03, -5.66, 25.14], [-9.83, -1.24, 23.45], [-9.11, 0.83, 21.82], [-8.61, 2.53, 31.79], [-7.04, 0.98, 30.09], [-6.32, 2.99, 28.39], [-8.47, 2.74, 25.16], [-6.9, 1.17, 23.49], [-6.19, 3.17, 21.71], [-9.87, -7.01, 31.79], [-8.3, -8.55, 30.09], [-7.58, -6.54, 28.39], [-9.73, -6.83, 25.11], [-8.17, -8.38, 23.42], [-7.42, -6.36, 21.74], [-6.93, -4.63, 31.79], [-5.37, -6.17, 30.09], [-4.65, -4.16, 28.39], [-6.81, -4.47, 25.13], [-5.22, -6.01, 23.43], [-4.5, -3.95, 21.74], [-4.0, -2.24, 31.79], [-2.43, -3.78, 30.09], [-1.71, -1.77, 28.39], [-3.87, -2.05, 25.17], [-2.32, -3.61, 23.49], [-1.6, -1.6, 21.76], [-1.07, 0.14, 31.79], [-7.88, 4.56, 30.09], [-11.35, -5.35, 28.39], [-0.91, 0.33, 25.12], [-7.74, 4.73, 23.42], [-11.22, -5.16, 21.71], [-7.77, -1.05, 31.79], [-6.21, -2.59, 30.09], [-5.48, -0.58, 28.39], [-7.64, -0.88, 25.15], [-6.08, -2.45, 23.48], [-5.35, -0.4, 21.84], [-4.84, 1.33, 31.79], [-3.27, -0.21, 30.09], [-6.74, -10.12, 28.39], [-4.68, 1.54, 25.15], [-3.12, -0.03, 23.46], [-6.62, -9.94, 21.7]], "largest_force_eV_per_A": 0.022}, "run_times": ["structure search with the learned potential PET-MAD and D3 (160 atoms): 147 s on 16 vCPUs (AMD EPYC).", "r²SCAN+rVV10 relaxation of a slab in our DFT code, 3 runs (60 to 160 atoms): 69 to 515 s each on 16 vCPUs (AMD EPYC, Intel Xeon).", "r²SCAN+rVV10 single point of a slab in our DFT code (160 atoms): 377 s on 60 vCPUs (Intel Xeon).", "r²SCAN+rVV10 single point of a slab in our DFT code, 2 runs (60 to 100 atoms): 97 to 133 s each on 16 vCPUs (AMD EPYC)."]}